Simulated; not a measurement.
{"formula": "SrIrGe2Si", "space_group": "I4mm", "property": "orbital make-up of the electronic states", "method": {"name": "r²SCAN, with Löwdin's projections of the states", "program": "our DFT code", "known_error": "In our tests on 61 crystals, our DFT code and VASP agreed within 0.05 eV on a centre and 1 point on a share nine times in ten, but another choice of orbitals often changes a share by 10 to 60% of itself, and typically moves a centre by 0.1 eV, or by 0.3 for an early metal's d and 0.7 for a metal's p."}, "notes": ["Our DFT code projects the states on free atoms' orbitals, made orthogonal by Löwdin's method, and our own script averages over energy, so counts and shares are approximate.", "A shell's centre is the mean energy of the middle 80% of its filled states, over all its element's atoms, and its marks are the means around their 10% and 90% points. Its count includes its share of the bonds, so a formally empty shell has one too.", "Energies are from the Fermi level, and states are counted down to −12 eV, or −17 for Ge 4s, Ge 4p and Si 3p. A shell may have gaps between its marks, so its centre is a mean and needn't be a level. Weight in a distant band can pull a mark far out, and the centre too.", "Densities of states are of both spins, and are converged to about 5%, except beside narrow peaks and in dips. Those at the Fermi level are averaged over about 0.1 eV, so beside a steep edge they take in its tail.", "The rest of the states lies in shells that aren't named, such as most elements' outer s, or in no orbital, as between the atoms. Most metals' empty p shells aren't projected on, so their neighbours' counts and shares take in part of that weight.", "The empty d shell of Sr is projected on for the shares, and not for the counts.", "The d shell of Sr is wide enough to take in part of the neighbours' states, so its weight at the Fermi level can be too high.", "These states are calculated without spin–orbit coupling, which would split Ir 5d."], "structure": {"cell": {"a": 4.443, "c": 9.923}, "sites": [["Sr", "2a", 0, 0, 0], ["Ir", "2a", 0, 0, 0.3571], ["Ge", "4b", 0, 0.5, 0.2451], ["Si", "2a", 0, 0, 0.59]], "relaxed_in": "r²SCAN", "starting_structure": "a calculated one from the Open Quantum Materials Database"}, "values": {"filled_shells": {"Ir 5d": {"electrons_per_atom": 8.2, "centre_eV": -3.11, "lower_mark_eV": -5.3, "upper_mark_eV": -1.3}, "Ge 4s": {"electrons_per_atom": 1.5, "centre_eV": -8.44, "lower_mark_eV": -11.2, "upper_mark_eV": -2.3}, "Ge 4p": {"electrons_per_atom": 2.8, "centre_eV": -3.44, "lower_mark_eV": -7.8, "upper_mark_eV": -0.7}, "Si 3p": {"electrons_per_atom": 2.8, "centre_eV": -3.32, "lower_mark_eV": -8.0, "upper_mark_eV": -0.8}}, "states_at_the_fermi_level_per_eV_per_atom": 0.33, "mean_states_per_eV_per_atom_in_ranges_from_the_fermi_level": {"−1.5 to 0 eV": 0.47, "−0.3 to 0 eV": 0.32, "0 to 0.3 eV": 0.33, "0 to 1.5 eV": 0.29}, "shares_at_the_fermi_level_percent": {"Ge 4p": 26, "Si 3p": 23, "Ir 5d": 23, "Sr 4d": 13, "Ge 4s": 6, "the rest": 10}, "states_at_the_fermi_level_per_eV_per_atom_of_its_element": {"Sr 4d": 0.21, "Ir 5d": 0.38, "Ge 4s": 0.045, "Ge 4p": 0.21, "Si 3p": 0.38}}, "ground_state": {"method": "r²SCAN", "program": "our DFT code", "energy_above_hull_meV_per_atom": 69, "magnetic_order": "none"}, "notes_on_the_results": {"notes": ["Within 1.5 eV of the Fermi level the density of states, per eV and atom and averaged over about 0.1 eV, is highest (0.64) at −0.90 eV. Within 1.5 eV of the Fermi level it is lowest (0.17) at the upper end of that range."]}, "run_times": {"this_property": ["Our DFT code, r²SCAN single point with density of states, 2 runs (5 atoms, 9×9×9 k-mesh, 16×16×16 k-mesh for the density of states): 48 to 49 s each on 4 vCPUs (AMD EPYC).", "Of these, the runs added for the analysis of the shells (methods run: r²SCAN) used 3.2 vCPU-minutes.", "Of these, the runs added for the analysis of the Fermi level (methods run: r²SCAN) used 3.3 vCPU-minutes.", "A calculation may also rest on runs that weren't added for it."]}}